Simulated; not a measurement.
{"formula": "MoSeS", "space_group": "P-3m1", "property": "point defect", "of": {"defect": "S on Se's site"}, "method": {"name": "DD-RSH-CAM supercell at one k-point, with the atoms held where r²SCAN+rVV10 left them after a search in PBEsol, and corrected for its size", "program": "VASP 6.6.1, with our DFT code for the band gap and the permittivities, and pydefect 0.10.1 for the correction"}, "notes": ["Charges from +2 to −2 were calculated, in a supercell of 54 atoms whose images lie 9.7 Å apart. There, at one mean-value k-point, away from Γ, VASP relaxed 15 defect structures with PBEsol, and then, with r²SCAN+rVV10, the best at each charge that the defect held. A relaxation stops, often at its first step in the second functional, once it is predicted to gain under 4 meV more in the first or 8 meV in the second, and that gain is counted. One that runs out of steps may have up to 50 meV left. The size correction (after Kumagai and Oba) uses a static permittivity of 6.3 to 15.8 by axis.", "VASP then ran DD-RSH-CAM on one of the defect's structures and on the perfect cell, with the atoms held. Those are the states that were stable in r²SCAN or might become so, and the hybrid hasn't tested any other charge. The valence-band top is the perfect cell's highest level, moved by r²SCAN's step from its k-point to the true top, and the gap of 1.2 eV is DD-RSH-CAM's by our DFT code. DD-RSH-CAM's share of exact exchange falls from 100% at short range to 8% at long range, which is the inverse of the crystal's electronic permittivity, and is half way between at 0.4 Å. Where a band edge is made of d levels whose shell isn't full, DD-RSH-CAM's gap can be far too wide: by 1 to 3 eV in the monoxides from MnO to NiO (Liu et al., 2020, J. Phys.: Condens. Matter 32, 015502). In our tests it is 0.7 eV too wide in TiO₂, whose shell is empty, and in LiCoO₂, whose cobalt has no moment, it is 6.5 eV where HSE06 gives 4.2.", "An electron that might trap itself beside it wasn't sought. Only the nearest neighbours are listed, so longer bonds may be left out."], "caution": "The crystal's structure or ground state is in some doubt; see the notes after the results.", "structure": {"cell": {"a": 3.238, "c": 12.775}, "sites": [["Mo", "2d", "1/3", "2/3", 0.2401], ["Se", "2d", "1/3", "2/3", 0.6276], ["S", "2d", "1/3", "2/3", 0.8791]], "relaxed_in": "r²SCAN+rVV10", "starting_structure": "a calculated one from the Open Quantum Materials Database"}, "values": {"host_band_gap_eV": 1.24, "stable_charges": [0], "transition_levels": []}, "ground_state": {"method": "r²SCAN+rVV10", "program": "our DFT code", "energy_above_hull_meV_per_atom": 10, "magnetic_order": "none"}, "notes_on_the_results": {"notes": ["The defect is neutral at every Fermi level, with no level found in the gap. No positive state was found to be stable in the gap. No negative state was found to be stable in the gap.", "Counting from the valence-band top, the study from r²SCAN+rVV10's energies, in HSE06's gap of 1.3 eV, has no level in the gap.", "At a charge of 0, it has 3 Mo at 2.40 Å, where Se had 3 Mo at 2.52 Å.", "The remaining notes are on the crystal's structure and ground state.", "At its size, the gap in r²SCAN+rVV10 is typically 20 to 40% too narrow, by our tests, and can be under half the real one."], "on_the_method": {"known_error": "This sort of defect wasn't checked systematically, but donors' levels deeper than 0.1 eV were 0.4 eV from measured ones on average, and anion vacancies' 0.2 eV."}}, "run_times": {"this_property": ["Our DFT code, r²SCAN DFPT permittivity and Born charges with their ground state (6 atoms, 225 k-points, further k-points of its own for the field's response): 11 s on 16 vCPUs (AMD EPYC).", "Our DFT code, RPA@r²SCAN dielectric matrix at one q-point with its ground state (6 atoms, 9 k-points, 1,041 empty bands, 150 eV screening cutoff): 19 s on 16 vCPUs (Intel Xeon).", "Our DFT code, DD-RSH-CAM single point, 2 runs (6 atoms, 225 k-points): 33 to 36 s each on 16 vCPUs (AMD EPYC).", "Our DFT code, DD-RSH-CAM's screened stand-in single point with band energies (6 atoms, 225 k-points, bands at 1 k-point): 36 s on 16 vCPUs (AMD EPYC).", "Our DFT code, r²SCAN single point, 2 runs (6 atoms): 5 s (98 k-points) and 9 s (432 k-points) on 4 vCPUs.", "Our DFT code, r²SCAN single point with band energies, 3 runs (6 atoms, 225 k-points): from 5 s (bands at 21 k-points) to 13 s (bands at 179 k-points) on 4 vCPUs (AMD EPYC), summing to 26 s.", "Our DFT code, HSE06 single point with band energies (6 atoms, 225 k-points, bands at 1 k-point): 59 s on 16 vCPUs (AMD EPYC).", "Our DFT code, HSE06 single point (6 atoms, 225 k-points): 38 s on 16 vCPUs (AMD EPYC).", "Our DFT code, r²SCAN single point with band energies (6 atoms, 225 k-points, bands at 4 k-points): 6 s on 4 vCPUs (AMD EPYC).", "Our DFT code, r²SCAN DFPT Γ-point phonons, permittivity and Born charges with their ground state (6 atoms, 225 k-points, further k-points of its own for the field's response): 25 s on 16 vCPUs (AMD EPYC).", "pydefect, finite-size charge corrections, 12 runs: 2 to 3 s each on 4 vCPUs (Intel Xeon), summing to 25 s.", "Its runs, timed or not, include those on the perfect crystal, and the semilocal search for the defect's structures."]}}